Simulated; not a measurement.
{"formula": "SrCaZnSbAs", "space_group": "Cmc2_1", "property": "second-order optical susceptibility", "method": {"name": "r²SCAN perturbation theory to third order, for the electrons at low frequency with the ions held, on the structure from r²SCAN+rVV10", "program": "The DFT code, with our own scripts for the figures over directions", "known_error": "In our tests on CdTe, ZnGeP₂, GaAs and ZnO, whose gaps in r²SCAN are under 1.5 eV, the largest entries were 1.2, 1.2, 1.35 and 3.2 times those measured with infrared light (ZnO's by Zu et al., arXiv:2304.14532), and a smaller entry was far rougher."}, "notes": ["The response has local fields but no excitons, and keeps r²SCAN's own gap, which is about 0.8 eV on its k-mesh, though a mesh can miss the band edges.", "d is half of χ⁽²⁾, in Voigt's notation with x, y and z along a, b and c. Symmetry, and Kleinman's at low frequency, gives the entries that aren't listed, and all change sign in the inverted crystal.", "A powder's d is Kurtz and Perry's root mean square over orientations, which ignores phase matching. The largest d is a size, without its sign.", "The values leave out spin–orbit coupling.", "The remaining notes are on the crystal's structure and ground state.", "Without spin–orbit coupling, a narrow gap in r²SCAN+rVV10 of a compound of Sb, Te, Hg or Tl can be too wide as well as too narrow.", "With spin–orbit coupling a gap in r²SCAN+rVV10 is usually too narrow, so it needn't be nearer the real one than the gap without."], "structure": {"cell": {"a": 4.406, "b": 17.424, "c": 6.981}, "sites": [["Sr", "4a", 0, 0.1928, 0], ["Ca", "4a", 0, 0.0167, 0.2731], ["Zn", "4a", 0, 0.4113, 0.1219], ["Sb", "4a", 0, 0.165, 0.516], ["As", "4a", 0, 0.4427, 0.4902]], "relaxed_in": "r²SCAN+rVV10", "starting_structure": "a calculated one from the Open Quantum Materials Database"}, "values": {"powder_d_pm_per_V": 11.9, "largest_d_with_pump_and_harmonic_polarised_alike_pm_per_V": 28.1, "light_polarised_for_that_d": "along c", "d_pm_per_V": {"d33": 28.1, "d32": -8.61, "d31": -1.28}, "refractive_indices_for_light_polarised": {"along a": 3.179, "along b": 3.096, "along c": 3.069}, "miller_ratio_pm_per_V": 0.018}, "ground_state": {"method": "r²SCAN+rVV10", "program": "dft", "energy_above_hull_meV_per_atom": 0, "magnetic_order": "none"}, "notes_on_the_results": {"notes": ["Miller's ratio is the powder's d over the cube of the mean linear susceptibility. The run bounds its own numerical error at 0.06 pm/V in an entry of d."]}, "run_times": {"this_property": ["r²SCAN DFPT Raman tensors and χ⁽²⁾ with their ground state (10 atoms, 100 k-points, 1,152-point k-mesh for the density and further k-points of its own for the field's response): 13 min on 16 vCPUs (AMD EPYC)."]}}